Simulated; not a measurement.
{"formula": "Pt3Cu2Ag", "space_group": "P-3m1", "property": "orbital make-up of the electronic states", "method": {"name": "r²SCAN, with Löwdin's projections of the states", "program": "our DFT code", "known_error": "In our tests on 61 crystals, our DFT code and VASP agreed within 0.05 eV on a centre and 1 point on a share nine times in ten, but another choice of orbitals often changes a share by 10 to 60% of itself, and typically moves a centre by 0.1 eV, or by 0.3 for an early metal's d and 0.7 for a metal's p."}, "notes": ["Our DFT code projects the states on free atoms' orbitals, made orthogonal by Löwdin's method, and our own script averages over energy, so counts and shares are approximate.", "A shell's centre is the mean energy of the middle 80% of its filled states, over all its element's atoms, and its marks are the means around their 10% and 90% points. Its count includes its share of the bonds, so a formally empty shell has one too.", "Energies are from the Fermi level, and states are counted down to −12 eV. A shell may have gaps between its marks, so its centre is a mean and needn't be a level. Weight in a distant band can pull a mark far out, and the centre too.", "Densities of states are of both spins, and are converged to about 5%, except beside narrow peaks and in dips. Those at the Fermi level are averaged over about 0.1 eV, so beside a steep edge they take in its tail.", "The rest of the states lies in shells that aren't named, such as most elements' outer s, or in no orbital, as between the atoms. Most metals' empty p shells aren't projected on, so their neighbours' counts and shares take in part of that weight.", "These states are calculated without spin–orbit coupling, which would split Pt 5d."], "structure": {"cell": {"a": 2.749, "c": 13.223}, "sites": [["Pt", "1a", 0, 0, 0], ["Pt", "2d", "1/3", "2/3", 0.3174], ["Cu", "2d", "1/3", "2/3", 0.8408], ["Ag", "1b", 0, 0, 0.5]], "relaxed_in": "r²SCAN", "starting_structure": "a calculated one from the Open Quantum Materials Database"}, "values": {"filled_shells": {"Pt 5d": {"electrons_per_atom": 9.1, "centre_eV": -3.27, "lower_mark_eV": -5.8, "upper_mark_eV": -0.8}, "Cu 3d": {"electrons_per_atom": 9.8, "centre_eV": -2.27, "lower_mark_eV": -4.1, "upper_mark_eV": -1.0}, "Ag 4d": {"electrons_per_atom": 9.9, "centre_eV": -4.67, "lower_mark_eV": -6.3, "upper_mark_eV": -2.7}}, "states_at_the_fermi_level_per_eV_per_atom": 0.39, "mean_states_per_eV_per_atom_in_ranges_from_the_fermi_level": {"−1.5 to 0 eV": 1.3, "−0.3 to 0 eV": 0.42, "0 to 0.3 eV": 0.38, "0 to 1.5 eV": 0.34}, "shares_at_the_fermi_level_percent": {"Pt 5d": 66, "Cu 3d": 11, "Ag 4d": 1, "the rest": 22}, "states_at_the_fermi_level_per_eV_per_atom_of_its_element": {"Pt 5d": 0.52, "Cu 3d": 0.13, "Ag 4d": 0.034}}, "ground_state": {"method": "r²SCAN", "program": "our DFT code", "energy_above_hull_meV_per_atom": 4, "magnetic_order": "none"}, "notes_on_the_results": {"notes": ["Within 1.5 eV of the Fermi level the density of states, per eV and atom and averaged over about 0.1 eV, is highest (1.90) at −1.45 eV. Within 1.5 eV of the Fermi level it is lowest (0.30) at the upper end of that range."]}, "run_times": {"this_property": ["Our DFT code, r²SCAN single point with density of states (6 atoms, 675 k-points, 3,645-point k-mesh for the density of states): 12 s on 16 vCPUs (AMD EPYC)."]}}